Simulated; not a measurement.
{"material": "Ir(001) on BaO-ended BaZrO₃(001) (cubic perovskite structure)", "family": "metal films on oxides and halides", "design": {"metal": "Ir(001)", "substrate": "BaZrO3(001):BaO"}, "interface": "Ir(001) on BaO-ended BaZrO₃(001) (cubic perovskite structure)", "metal_structure": "fcc", "model": "A clean film on a clean face, at 0 K. It is strained to a common cell with at least six of its atoms to a layer, and never to a smaller one or a multiple of that, even where the two lattices match, so it usually meets the face at many different sites. The work of adhesion is the work to part them, or twice the metal's surface energy if that is less. The contact angle follows from it by the Young–Dupré equation.", "method": "r²SCAN+rVV10 with PAW at 450 eV, in the DFT code. The learned potential PET-MAD searched for the face's reconstruction and the film's placing, and DFT relaxed the lowest that it found, with the ceramic's lower half held and the film's outer layers rigid. There is no dipole correction. Each material's crystal and surface energy, and an insulator's band edges, were calculated once beforehand, and aren't among this design's timed runs.", "check_against_measurements": {"summary": "The work of adhesion was compared with published wetting, mostly read at second hand (Harding 1970, Ogino 1973, Li 1992, Gladkikh 2015, and others). Nearly all is of liquid drops, whose works were divided by 0.78, the median ratio of the liquids' measured tensions to the calculated surface energies. On 46 pairs, changes were 0.73 J/m² off, against 0.84 for predicting none, but changes of substrate alone were no better than predicting none, and Fe, Co and Ni on silica came out about 1 J/m² too low. So the least change is supported only for a change of metal. A single contact angle, fitted to all pairs, does better, at 0.60. Pairs that reacted in the laboratory were left out, though some are allowed here, such as Ti on MgO. The angle was not scored, and the height and the barrier are unchecked. Three pairs that were found later, on Y₂O₃ and BaTiO₃, were missed by 0.4 to 0.6 J/m², and leave those figures nearly as they are. Only 16 of the listed crystals were compared, so the rest are unchecked, as are films of Sb, Bi and compounds.", "properties": {"work of adhesion": {"bar": "missed, with an error in a change of 0.73 J/m² where at most 0.45 was allowed, and 73% of signs right where 80% were needed", "least_change_taken_as_resolved": "0.8 J/m²"}}, "failed": {"a work of adhesion's change between two substrates": "an error in a change of 0.68 J/m², against a bar of 0.45 and 0.60 for predicting no change"}}, "known_limit": "The work to part is the strained film's, while the metal's surface energy is the unstrained one. The contact angle, the cap on the work of adhesion and any interface energy therefore mix the two, and may be biased where the strain changes the film's area by over 5%, as it does in this cell. The size of that bias wasn't calculated.", "work_of_adhesion_J_per_m2": 1.31, "work_to_part_J_per_m2": 1.31, "work_to_part_before_sides_relax_J_per_m2": 1.9, "work_to_part_by_PET_MAD_J_per_m2": 0.81, "given_back_as_sides_relax_J_per_m2": {"film": 0.44, "ceramic": 0.15}, "contact_angle_degrees": 129, "metal_surface_energy_J_per_m2": 3.55, "ceramic_surface_energy_mean_of_both_faces_J_per_m2": 1.36, "first_layer_above_highest_ceramic_atom_angstrom": 2.34, "first_layer_to_nearest_ceramic_atom": {"Ir–Ba": {"least_angstrom": 2.84, "mean_angstrom": 3.15, "film_atoms": 9, "film_atoms_near_the_least": 5, "near_means_within_angstrom": 0.35}, "Ir–O": {"least_angstrom": 2.16, "mean_angstrom": 2.94, "film_atoms": 9, "film_atoms_near_the_least": 4, "near_means_within_angstrom": 0.35}, "Ir–Zr": {"least_angstrom": 4.26, "mean_angstrom": 4.78, "film_atoms": 9, "film_atoms_near_the_least": 4, "near_means_within_angstrom": 0.35}}, "in_the_top_angstrom_of_a_cell_of_the_bare_face": "1 O and 1 Ba", "area_angstrom2": 70.3, "film_principal_strains": [0.0311, 0.0311], "angle_as_laid_between_film_shortest_in_plane_bond_and_face_shortest_repeat_degrees": 0.0, "k_mesh": [3, 3, 1], "electron_barrier_with_HSE06_edges_eV": 1.77, "ceramic_HSE06_gap_on_its_mesh_eV": 4.71, "barrier_range_over_the_middle_atoms_eV": 0.92, "barrier_definition": "The bulk's HSE06 conduction edge, lined up on the electrostatic potential at the slab's middle atoms, less the slab's r²SCAN+rVV10 Fermi level. The range is the span of those atoms' line-ups. That span is between single sites of a thin, relaxed slab, and isn't the mean's error. In 173 test designs the innermost atoms alone moved the mean by at most about 0.25 eV.", "bulk_HSE06_and_r2SCAN_edges_seconds_on_16_CPUs": 10, "structure_relaxed_by_PET_MAD": {"cell_angstrom": [[8.387, 0.0, 0.0], [0.0, 8.387, 0.0], [0.0, 0.0, 25.195]], "elements": ["Ba", "Ba", "Ba", "Ba", "O", "O", "O", "O", "Zr", "Zr", "Zr", "Zr", "O", "O", "O", "O", "O", "O", "O", "O", "Ba", "Ba", "Ba", "Ba", "O", "O", "O", "O", "Zr", "Zr", "Zr", "Zr", "O", "O", "O", "O", "O", "O", "O", "O", "Ir", "Ir", "Ir", "Ir", "Ir", "Ir", "Ir", "Ir", "Ir", "Ir", "Ir", "Ir", "Ir", "Ir", "Ir", "Ir", "Ir", "Ir", "Ir", "Ir", "Ir", "Ir", "Ir", "Ir", "Ir", "Ir", "Ir", "Ir", "Ir", "Ir", "Ir", "Ir", "Ir", "Ir", "Ir", "Ir"], "positions_angstrom": [[8.386, 0.001, 11.421], [8.384, 4.195, 11.517], [4.191, 0.002, 11.518], [4.189, 4.193, 11.524], [1.922, 6.465, 11.734], [1.921, 1.925, 11.734], [6.462, 6.466, 11.734], [6.464, 1.922, 11.735], [2.082, 6.304, 9.634], [2.082, 2.086, 9.634], [6.3, 6.304, 9.636], [6.301, 2.085, 9.636], [-0.0, 6.263, 9.509], [-0.0, 2.121, 9.509], [4.193, 6.273, 9.672], [4.193, 2.113, 9.673], [2.121, 0.001, 9.51], [2.114, 4.194, 9.673], [6.264, 0.001, 9.509], [6.272, 4.194, 9.674], [0.0, 0.0, 7.491], [0.0, 4.193, 7.491], [4.193, 0.0, 7.491], [4.193, 4.193, 7.491], [2.097, 6.29, 7.491], [2.097, 2.097, 7.491], [6.29, 6.29, 7.491], [6.29, 2.097, 7.491], [2.097, 6.29, 5.516], [2.097, 2.097, 5.516], [6.29, 6.29, 5.516], [6.29, 2.097, 5.516], [8.386, 6.29, 5.502], [8.386, 2.097, 5.502], [4.193, 6.29, 5.502], [4.193, 2.097, 5.502], [2.096, 8.386, 5.5], [2.096, 4.193, 5.5], [6.29, 8.386, 5.5], [6.29, 4.193, 5.5], [9.969, 9.975, 13.812], [9.965, 6.806, 13.814], [9.821, 12.586, 14.219], [6.801, 9.97, 13.813], [6.802, 6.807, 13.813], [6.946, 12.585, 14.219], [12.577, 9.828, 14.219], [12.576, 6.952, 14.221], [12.579, 12.584, 14.355], [11.115, 11.127, 15.978], [11.048, 8.393, 15.827], [11.116, 5.657, 15.98], [8.383, 11.061, 15.827], [8.385, 8.392, 15.465], [8.381, 5.722, 15.832], [5.65, 11.126, 15.977], [5.72, 8.391, 15.825], [5.646, 5.658, 15.98], [9.78, 9.791, 17.778], [9.78, 6.995, 17.778], [9.78, 12.586, 17.778], [6.984, 9.791, 17.778], [6.984, 6.995, 17.778], [6.984, 12.586, 17.778], [12.576, 9.791, 17.778], [12.576, 6.995, 17.778], [12.576, 12.586, 17.778], [11.178, 11.188, 19.695], [11.178, 8.393, 19.695], [11.178, 5.597, 19.695], [8.382, 11.188, 19.695], [8.382, 8.393, 19.695], [8.382, 5.597, 19.695], [5.587, 11.188, 19.695], [5.587, 8.393, 19.695], [5.587, 5.597, 19.695]]}, "structure_relaxed_by_DFT": {"cell_angstrom": [[8.387, 0.0, 0.0], [0.0, 8.387, 0.0], [0.0, 0.0, 25.195]], "elements": ["Ba", "Ba", "Ba", "Ba", "O", "O", "O", "O", "Zr", "Zr", "Zr", "Zr", "O", "O", "O", "O", "O", "O", "O", "O", "Ba", "Ba", "Ba", "Ba", "O", "O", "O", "O", "Zr", "Zr", "Zr", "Zr", "O", "O", "O", "O", "O", "O", "O", "O", "Ir", "Ir", "Ir", "Ir", "Ir", "Ir", "Ir", "Ir", "Ir", "Ir", "Ir", "Ir", "Ir", "Ir", "Ir", "Ir", "Ir", "Ir", "Ir", "Ir", "Ir", "Ir", "Ir", "Ir", "Ir", "Ir", "Ir", "Ir", "Ir", "Ir", "Ir", "Ir", "Ir", "Ir", "Ir", "Ir"], "positions_angstrom": [[8.386, 0.0, 11.43], [8.386, 4.193, 11.482], [4.193, -0.0, 11.482], [4.193, 4.193, 11.495], [1.91, 6.476, 11.717], [1.91, 1.911, 11.717], [6.475, 6.476, 11.717], [6.475, 1.911, 11.717], [2.081, 6.305, 9.622], [2.081, 2.081, 9.622], [6.305, 6.305, 9.622], [6.305, 2.081, 9.622], [-0.0, 6.263, 9.5], [-0.0, 2.124, 9.5], [4.193, 6.272, 9.664], [4.193, 2.115, 9.664], [2.123, 0.0, 9.5], [2.114, 4.193, 9.663], [6.263, 0.0, 9.5], [6.272, 4.193, 9.663], [0.0, 0.0, 7.491], [0.0, 4.193, 7.491], [4.193, 0.0, 7.491], [4.193, 4.193, 7.491], [2.097, 6.29, 7.491], [2.097, 2.097, 7.491], [6.29, 6.29, 7.491], [6.29, 2.097, 7.491], [2.097, 6.29, 5.516], [2.097, 2.097, 5.516], [6.29, 6.29, 5.516], [6.29, 2.097, 5.516], [8.386, 6.29, 5.502], [8.386, 2.097, 5.502], [4.193, 6.29, 5.502], [4.193, 2.097, 5.502], [2.096, 8.386, 5.5], [2.096, 4.193, 5.5], [6.29, 8.386, 5.5], [6.29, 4.193, 5.5], [9.98, 9.98, 13.826], [9.977, 6.793, 13.826], [9.825, 12.58, 14.227], [6.79, 9.98, 13.826], [6.792, 6.794, 13.826], [6.945, 12.58, 14.227], [12.578, 9.826, 14.227], [12.578, 6.947, 14.227], [12.578, 12.58, 14.336], [11.118, 11.12, 15.948], [11.047, 8.386, 15.793], [11.118, 5.653, 15.948], [8.385, 11.05, 15.794], [8.385, 8.388, 15.674], [8.385, 5.724, 15.793], [5.652, 11.12, 15.948], [5.723, 8.386, 15.793], [5.652, 5.653, 15.948], [9.782, 9.784, 17.749], [9.782, 6.989, 17.749], [9.782, 12.58, 17.749], [6.987, 9.784, 17.749], [6.987, 6.989, 17.749], [6.987, 12.58, 17.749], [12.578, 9.784, 17.749], [12.578, 6.989, 17.749], [12.578, 12.58, 17.749], [11.18, 11.182, 19.666], [11.18, 8.386, 19.666], [11.18, 5.591, 19.666], [8.385, 11.182, 19.666], [8.385, 8.386, 19.666], [8.385, 5.591, 19.666], [5.589, 11.182, 19.666], [5.589, 8.386, 19.666], [5.589, 5.591, 19.666]]}, "run_times": ["search of a film's placings with PET-MAD (76 atoms): 62 s on 16 vCPUs (AMD EPYC).", "r²SCAN+rVV10 relaxation of a slab, 5 runs (36 to 76 atoms): 45 to 297 s each on 16 vCPUs (AMD EPYC, Intel Xeon).", "r²SCAN+rVV10 levels of a slab (76 atoms): 38 s on 16 vCPUs (AMD EPYC)."]}